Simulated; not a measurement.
{"formula": "Ca4Ru6O19", "space_group": "I23", "property": "orbital make-up of the electronic states", "method": {"name": "r²SCAN, with Löwdin's projections of the states", "program": "our DFT code", "known_error": "In our tests on 61 crystals, our DFT code and VASP agreed within 0.05 eV on a centre and 1 point on a share nine times in ten, but another choice of orbitals often changes a share by 10 to 60% of itself, and typically moves a centre by 0.1 eV, or by 0.3 for an early metal's d and 0.7 for a metal's p."}, "notes": ["Our DFT code projects the states on free atoms' orbitals, made orthogonal by Löwdin's method, and our own script averages over energy, so counts and shares are approximate.", "A shell's centre is the mean energy of the middle 80% of its filled states, over all its element's atoms, and its marks are the means around their 10% and 90% points. Its count includes its share of the bonds, so a formally empty shell has one too.", "What a shell has below the lowest energy that is counted, as in the 2s bands of N, O and F, is left out, so its count can be short.", "Energies are from the valence-band top, and states are counted down to −12 eV. A shell may have gaps between its marks, so its centre is a mean and needn't be a level. Weight in a distant band can pull a mark far out, and the centre too.", "The shares of the highest filled and the lowest empty state are means over any states that are degenerate with them. Those within 0.3 eV can differ, since a flatter band nearby can outweigh that state.", "The rest of the states lies in shells that aren't named, such as most elements' outer s, or in no orbital, as between the atoms. Most metals' empty p shells aren't projected on, so their neighbours' counts and shares take in part of that weight.", "The empty d shell of Ca is projected on for the shares, and not for the counts.", "The d shell of Ca is wide enough to take in part of the neighbours' states, so its weight in the filled states can be too high.", "The remaining notes are on the crystal's structure and ground state.", "r²SCAN can choose the wrong magnetic order, or give one to a crystal that really has none."], "caution": "The crystal's structure or ground state is in some doubt; see the notes after the results.", "values": {"filled_shells": {"Ru 4d": {"electrons_per_atom": 5.6, "centre_eV": -4.42, "lower_mark_eV": -7.0, "upper_mark_eV": -0.7}, "O 2p": {"electrons_per_atom": 4.9, "centre_eV": -3.43, "lower_mark_eV": -6.5, "upper_mark_eV": -1.1}}, "shares_within_0.3_eV_of_the_valence_band_top_percent": {"O 2p": 53, "Ru 4d": 43, "Ca 3d": 2, "the rest": 3}, "shares_within_0.3_eV_of_the_conduction_band_bottom_percent": {"Ru 4d": 63, "O 2p": 33, "Ca 3d": 1, "the rest": 3}, "shares_of_the_highest_filled_state_percent": {"O 2p": 53, "Ru 4d": 43, "Ca 3d": 1, "the rest": 3}, "shares_of_the_lowest_empty_state_percent": {"Ru 4d": 61, "O 2p": 35, "Ca 3d": 1, "the rest": 3}}, "structure": {"cell": {"a": 9.072}, "sites": [["Ca", "8c", 0.1437, 0.1437, 0.1437], ["Ru", "12e", 0.165, 0.5, 0], ["O", "2a", 0, 0, 0], ["O", "12d", 0.3622, 0, 0], ["O", "24f", 0.0095, 0.2846, 0.3288]], "relaxed_in": "r²SCAN", "starting_structure": "a calculated one from the Alexandria database"}, "ground_state": {"method": "r²SCAN", "program": "our DFT code", "energy_above_hull_meV_per_atom": 60, "magnetic_order": "antiferromagnetic"}, "notes_on_the_results": {"notes": ["The remaining notes are on the crystal's structure and ground state.", "In its magnetic order, a distortion shifts atoms by up to 0.02 Å, which is averaged out in the structure that is given.", "Without a U, the gap in r²SCAN of a compound with moments on an open d shell can be several times too narrow.", "The ground state leaves out spin–orbit coupling, which is strong on Ru, and can change or remove the moments, and with them the order and any gap."]}, "run_times": {"this_property": ["Our DFT code, r²SCAN single point with density of states, 2 runs (58 atoms, 4×4×4 k-mesh, 6×6×6 k-mesh for the density of states, spin-polarised): 4.7 to 4.9 min each on 16 vCPUs (AMD EPYC).", "Of these, the runs added for the analysis of the shells (methods run: r²SCAN) used 74 vCPU-minutes.", "Of these, the runs added for the analysis of the band edges (methods run: r²SCAN) used 78 vCPU-minutes.", "A calculation may also rest on runs that weren't added for it."]}}